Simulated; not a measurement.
{"formula": "Ba6Ca2RuIr3O18", "space_group": "Cm", "property": "relaxed structure and formation energy", "method": {"name": "r²SCAN", "program": "our DFT code", "known_error": "On oxides and halides in our tests, it missed measured formation enthalpies by 0.07 eV per atom and volumes by 1% on average. Its competing phases and elements may have used one too. Put on one zero, their energies agreed within 0.13 meV per atom in nine of ten, but about one magnetic run in fifty ended in another state."}, "notes": ["A learned potential took the relaxation's first steps, and DFT finished it. No distortion of lower symmetry was looked for, except any that an order of spins or orbitals brings, so the crystal may be unstable against one.", "The values with spin–orbit coupling rest on a further run, with no atom moved and the spins started along c. All the others leave it out. In our tests on six compounds, our DFT code and VASP differed by 0.01 eV per atom on average in the coupling's effect on the formation energy.", "The hull is built from a list of measured and predicted phases of these elements, in the same method. Most of those were relaxed by a learned potential and then loosely by DFT, which in a few left the potential's cell as it was.", "In our tests the cohesive energies of 22 transition metals missed by 0.4 eV per atom on average, and a compound carries its elements' errors in proportion.", "The states at the Fermi level are averaged over about 0.1 eV.", "A label such as Ba1 counts that element's sites, in the structure's order.", "Without a U, r²SCAN can turn an insulating oxide or halide with moments into a metal.", "The magnetic orders were compared without spin–orbit coupling, which is strong on Ru and Ir, and can change which is lowest.", "r²SCAN can give a metal moments that are too large, or that the real one lacks, and can choose the wrong order."], "values": {"formation_energy_eV_per_atom": -2.24, "energy_above_hull_meV_per_atom": 8, "cohesive_energy_eV_per_atom": 5.41, "band_gap_eV": 0.0, "states_at_fermi_level_per_eV_per_atom": 0.22, "unenhanced_sommerfeld_coefficient_mJ_per_K2_per_mol_of_atoms": 0.52, "density_g_per_cm3": 7.05, "volume_Å3_per_atom": 14.69, "magnetic_order": "antiferromagnetic", "kind_of_order_is_decided_in_this_method": true, "net_moment_μB_per_formula_unit": 0.0, "formation_energy_with_spin_orbit_eV_per_atom": -2.25, "band_gap_with_spin_orbit_eV": 0.0, "states_at_fermi_level_with_spin_orbit_per_eV_per_atom": 0.34, "dimensions_of_bonding": 3, "is_polar": true, "nearest_neighbours_Å": {"Ru–O": 1.87, "Ir–O": 1.88, "Ca–O": 2.21, "Ba–O": 2.83}, "neighbours": {"Ba1, Ba2, Ba3, Ba4, Ba5 and Ba6": "12 O at 2.83 to 3.20 Å", "Ca1 and Ca2": "6 O at 2.21 to 2.27 Å [CaO₆ octahedron]", "Ru": "6 O at 1.87 to 2.07 Å [RuO₆ octahedron, uneven bonds, angles 80 to 95°]", "Ir1 and Ir3": "6 O at 1.92 to 2.04 Å and 1 Ir at 2.51 Å [IrO₆ octahedron, angles 85 to 93°]", "Ir2": "6 O at 1.88 to 2.03 Å [IrO₆ octahedron, angles 83 to 93°]", "O1 and O12": "2 Ir at 2.02 to 2.04 Å (76° apart) and 4 Ba at 2.83 to 3.01 Å", "O2 and O11": "1 Ir at 1.99 to 2.03 Å, 1 Ru at 2.05 to 2.07 Å (Ir–O–Ru 82°) and 4 Ba at 2.92 to 3.17 Å", "O3 and O9": "1 Ru at 1.87 to 1.88 Å, 1 Ca at 2.26 to 2.27 Å and 4 Ba at 2.88 to 3.18 Å", "O4, O5, O6, O7, O8 and O10": "1 Ir at 1.88 to 1.93 Å, 1 Ca at 2.21 to 2.26 Å and 4 Ba at 2.84 to 3.20 Å"}, "shortest_distances_of_other_pairs_Å": {"Ru–Ir": 2.67, "Ba–Ir": 3.55, "Ba–Ru": 3.56, "Ba–Ca": 3.61}, "lowest_mixture_of_other_formulas": [{"formula": "Ba2CaIrO6", "space_group": "Fm-3m", "share_of_atoms": 0.5, "formation_energy_eV_per_atom": -2.393, "structure_is_from": "the Materials Project"}, {"formula": "BaIrO3", "space_group": "Pnma", "share_of_atoms": 0.25, "formation_energy_eV_per_atom": -1.826, "structure_is_from": "our own calculations"}, {"formula": "Ba3CaRu2O9", "space_group": "P6_3/mmc", "share_of_atoms": 0.25, "formation_energy_eV_per_atom": -2.377, "structure_is_from": "the Materials Project"}], "energy_above_that_mixture_meV_per_atom": 8}, "structure": {"cell": {"a": 10.208, "b": 5.911, "c": 14.608, "beta": 90.75}, "sites": [["Ba", "2a", 0, 0, 0], ["Ba", "2a", 0.002, 0, 0.6707], ["Ba", "2a", 0.3294, 0, 0.4926], ["Ba", "2a", 0.3358, 0, 0.1786], ["Ba", "2a", 0.6645, 0, 0.3347], ["Ba", "2a", 0.6706, 0, 0.8349], ["Ca", "2a", 0.6663, 0, 0.5821], ["Ca", "2a", 0.6679, 0, 0.0874], ["Ru", "2a", 0.3316, 0, 0.9274], ["Ir", "2a", 0.0043, 0, 0.2491], ["Ir", "2a", 0.3381, 0, 0.7444], ["Ir", "2a", 0.9947, 0, 0.4205], ["O", "2a", 0.1556, 0, 0.3398], ["O", "2a", 0.1855, 0, 0.8274], ["O", "2a", 0.4813, 0, 0.0022], ["O", "2a", 0.4962, 0, 0.6799], ["O", "2a", 0.8358, 0, 0.4897], ["O", "2a", 0.8557, 0, 0.1672], ["O", "4b", 0.0666, 0.2305, 0.4995], ["O", "4b", 0.0853, 0.2318, 0.1758], ["O", "4b", 0.248, 0.2334, 0.9917], ["O", "4b", 0.2616, 0.2314, 0.669], ["O", "4b", 0.4093, 0.2266, 0.8371], ["O", "4b", 0.4228, 0.2628, 0.3321]], "relaxed_in": "r²SCAN", "before_relaxation": {"source": "a calculated one from the Materials Project", "space_group": "P3m1", "cell": {"a": 5.978, "c": 14.653}, "sites": [["Ba", "1a", 0, 0, 0], ["Ba", "1a", 0, 0, 0.4995], ["Ba", "1b", "1/3", "2/3", 0.1611], ["Ba", "1b", "1/3", "2/3", 0.84], ["Ba", "1c", "2/3", "1/3", 0.3408], ["Ba", "1c", "2/3", "1/3", 0.6593], ["Ca", "1a", 0, 0, 0.2505], ["Ca", "1a", 0, 0, 0.7503], ["Ru", "1b", "1/3", "2/3", 0.5874], ["Ir", "1b", "1/3", "2/3", 0.4149], ["Ir", "1c", "2/3", "1/3", 0.0869], ["Ir", "1c", "2/3", "1/3", 0.9129], ["O", "3d", 0.1789, 0.8211, 0.3393], ["O", "3d", 0.1792, 0.8208, 0.6601], ["O", "3d", 0.4903, 0.5097, 0.4999], ["O", "3d", 0.5107, 0.4893, 0.9999], ["O", "3d", 0.8213, 0.1787, 0.1618], ["O", "3d", 0.8213, 0.1787, 0.8376]]}}, "notes_on_the_results": {"notes": ["The crystal's relaxation began in space group P3m1 with 30 atoms in the primitive cell, and didn't keep that symmetry.", "Through its 12 O, each Ba shares faces with 6 to 7 Ba, 2 to 3 Ca, 0 to 3 Ru and 1 to 6 Ir, and corners with 9 to 12 Ba, 0 to 3 Ru and 0 to 3 Ir. Through its 6 O, Ca1 shares faces with 8 Ba, and corners with 6 Ir. Through its 6 O, Ca2 shares faces with 8 Ba, and corners with 3 Ru and 3 Ir. Through its 6 O, Ru shares faces with 7 Ba and 1 Ir, and corners with 3 Ba and 3 Ca. Through their 6 O, Ir1 and Ir3 each share faces with 7 Ba and 1 Ir, and corners with 3 Ba and 3 Ca. Through its 6 O, Ir2 shares faces with 7 Ba and 1 Ru, and corners with 3 Ba and 3 Ca.", "The formation energy is relative to bcc Ba, fcc Ca, hcp Ru, fcc Ir and O₂ molecules.", "The BaIrO₃ in the mixture lies 11 meV per atom below a measured form, which is in space group C2/m (COD 4124001).", "Another structure of this formula, one from the Materials Project in space group P3m1, is level with the crystal, and has nearly the same volume.", "Against the structure on which the magnetic orders were first compared, the lowest one's relaxation shifts atoms by up to 0.15 Å."]}, "run_times": {"relaxation_and_ground_state": ["The learned potential PET-MAD, first guess at the structure, which DFT may not use (30 atoms): 28 s on 4 vCPUs (AMD EPYC).", "Our DFT code, r²SCAN single point, 2 runs (30 atoms): 37 s (72 k-points, light settings) and 60 s (36 k-points, spin-polarised) on 4 vCPUs (AMD EPYC).", "Our DFT code, r²SCAN single point, 43 runs (spin-polarised): from 16 s (30 atoms, 72 k-points, light settings) to 6.4 min (60 atoms, 135 k-points) on 16 vCPUs (AMD EPYC), summing to 42 min.", "Our DFT code, r²SCAN relaxation, 6 runs: from 42 s (30 atoms, 144 k-points, 7 steps) to 12 min (60 atoms, 64 k-points, spin-polarised, 11 steps) on 16 vCPUs (AMD EPYC), summing to 21 min.", "Our DFT code, r²SCAN single point, 2 runs (spin-polarised, light settings): 2.0 min (60 atoms, 36 k-points) and 3.3 min (30 atoms, 72 k-points) on 16 vCPUs (AMD EPYC).", "Our DFT code, r²SCAN single point with band energies (60 atoms, 135 k-points, bands at 98 k-points, spin-polarised): 7.7 min on 16 vCPUs (AMD EPYC).", "Our DFT code, r²SCAN single point with density of states (60 atoms, 25 k-points, 200-point k-mesh for the density of states, spin-polarised): 4.2 min on 16 vCPUs (AMD EPYC).", "Our DFT code, r²SCAN+SOC single point with density of states (60 atoms, 25 k-points, 200-point k-mesh for the density of states): 3.1 h on 16 vCPUs (AMD EPYC).", "Together these used 72 vCPU-hours."]}}